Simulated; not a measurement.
{"formula": "Ga4B6O15", "space_group": "R3", "property": "large polarons", "method": {"name": "r²SCAN, by Fröhlich's model and Feynman's solution of it, from the band masses, the Born charges and the vibrations at Γ", "program": "dft", "known_error": "In our tests on six simple semiconductors and halides, the electrons' coupling lay within 20% of the value that follows from measurements in five (listed by Devreese, arXiv:cond-mat/0004497) and was half of it in CuCl (whose measured phonon we took from memory), and holes, edges of d or f bands and compounds of Pb, Bi or Po weren't tested."}, "notes": ["Masses are in electron masses, at the polar phonons' energy from each band edge, and α is the Fröhlich coupling. The model leaves out short-range forces, which can trap a carrier whatever its α.", "Here k is in the reciprocal vectors of the cell that is given.", "The remaining notes are on the crystal's structure and ground state.", "The gap in r²SCAN is typically 20 to 30% too narrow, by our tests."], "caution": "Some of these results are doubtful; see the notes after them.", "values": {"electron_frohlich_coupling": 1.95, "electron_polaron_binding_meV": 170, "electron_polaron_mass_m_e": 0.77, "hole_frohlich_coupling": 5.22, "hole_polaron_binding_meV": 474, "hole_polaron_mass_m_e": null, "mean_longitudinal_polar_phonon_meV": 85}, "structure": {"cell": {"a": 11.854, "c": 6.572}, "sites": [["Ga", "3a", 0, 0, 0], ["Ga", "9b", 0.0283, 0.7707, 0.0593], ["B", "9b", 0.1832, 0.0448, 0.3174], ["B", "9b", 0.1953, 0.725, 0.3241], ["O", "9b", 0.0538, 0.1528, 0.1888], ["O", "9b", 0.0717, 0.6842, 0.2629], ["O", "9b", 0.1542, 0.1201, 0.8558], ["O", "9b", 0.1614, 0.0337, 0.5264], ["O", "9b", 0.1779, 0.7968, 0.9006]], "relaxed_in": "r²SCAN", "starting_structure": "a guess, made by putting other elements into another crystal's structure, and relaxing or resizing it with learned potentials"}, "ground_state": {"method": "r²SCAN", "program": "dft", "energy_above_hull_meV_per_atom": 29, "magnetic_order": "none"}, "notes_on_the_results": {"notes": ["ε∞ is 2.78 and ε₀ is 6.24, and 1/ε∞ − 1/ε₀, as a mean over directions, is 0.200. The longitudinal polar modes that screen most lie between 38 and 178 meV. One mean stands for them only roughly.", "Electrons, at Γ: the conductivity mass is 0.53, and α uses ⟨√m⟩² = 0.53. Summed over the polar modes, α is 1.95, and with a mean phonon of 85 meV the length √(ħ/2mω) is 9.2 Å. The polaron is bound by 170 meV, and its mass is 0.77.", "Holes, at a point near k = (0, 1, 0.02): the conductivity mass is 3.3, and α uses ⟨√m⟩² = 3.8. Summed over the polar modes, α is 5.22, and with a mean phonon of 84 meV the length √(ħ/2mω) is 3.5 Å. The polaron is bound by 474 meV, and its mass is 18. With the band's anisotropy, the coupling is taken to add to the polaron's mass as α = 5.64 would in a round band. By direction and band, the masses run from about 2.2 to 6.9 or more, so one mass stands for them only roughly. The polaron's mass counts as no value, since at so strong a coupling it rises steeply with any error in α, and the carrier may trap itself."]}, "run_times": {"this_property": ["r²SCAN DFPT Γ-point phonons, permittivity and Born charges with their ground state (25 atoms, 32 k-points, further k-points of its own for the field's response): 28 s on 16 vCPUs (AMD EPYC).", "r²SCAN single point with band energies, 2 runs (25 atoms, 32 k-points): 9 s (bands at 77 k-points) and 33 s (bands at 134 k-points) on 16 vCPUs.", "r²SCAN single point with band energies (25 atoms, 32 k-points, bands at 1 k-point): 11 s on 4 vCPUs (Intel Xeon).", "Together these used 19 vCPU-minutes."]}}